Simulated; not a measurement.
{"formula": "RhAu5Zn8", "space_group": "I-4", "property": "relaxed structure and formation energy", "method": {"name": "r²SCAN", "program": "dft", "known_error": "On alloys and other crystals with few anions or none in our tests, it missed measured formation enthalpies by 0.05 eV per atom and volumes by 1.5% on average. Its competing phases and elements may have used any of our builds. Put on one zero, their energies agreed within 0.13 meV per atom in nine of ten, but about one magnetic run in fifty ended in another state."}, "notes": ["The values with spin–orbit coupling rest on a further run, with no atom moved. All the others leave it out.", "The hull is built from a list of measured and predicted phases of these elements, in the same method. Most of those were relaxed by a learned potential and then loosely by DFT, which in a few left the potential's cell as it was.", "In our tests the cohesive energies of 22 transition metals missed by 0.4 eV per atom on average, and a compound carries its elements' errors in proportion.", "The states at the Fermi level are averaged over about 0.1 eV.", "A label such as Au1 counts that element's sites, in the structure's order.", "The formation energy is relative to fcc Rh, fcc Au and hcp Zn.", "Our list of phases has no other structure of this formula, so none was compared."], "values": {"formation_energy_eV_per_atom": -0.171, "energy_above_hull_meV_per_atom": 104, "cohesive_energy_eV_per_atom": 2.62, "band_gap_eV": 0.0, "states_at_fermi_level_per_eV_per_atom": 0.31, "unenhanced_sommerfeld_coefficient_mJ_per_K2_per_mol_of_atoms": 0.73, "density_g_per_cm3": 11.89, "volume_Å3_per_atom": 16.07, "magnetic_order": "none", "formation_energy_with_spin_orbit_eV_per_atom": -0.175, "band_gap_with_spin_orbit_eV": 0.0, "states_at_fermi_level_with_spin_orbit_per_eV_per_atom": 0.32, "dimensions_of_bonding": 3, "is_polar": false, "nearest_neighbours_Å": {"Rh–Zn": 2.55, "Au–Zn": 2.62}, "neighbours": {"Rh": "8 Zn (4 at 2.55 and 4 at 2.59 Å)", "Au1": "8 Zn (4 at 2.64 and 4 at 2.70 Å)", "Au2": "8 Zn at 2.62 to 2.79 Å", "Zn1": "1 Rh at 2.59 Å, 5 Au at 2.66 to 2.79 Å and 3 Zn (2 at 2.72 and 1 at 2.94 Å)", "Zn2": "1 Rh at 2.55 Å, 5 Au (1 at 2.62, 2 at 2.64 and 2 at 2.66 Å) and 2 Zn at 2.72 and 2.94 Å"}, "shortest_distances_of_other_pairs_Å": {"Au–Au": 3.4, "Rh–Au": 3.6}, "lowest_mixture_of_other_formulas": [{"formula": "AuZn", "space_group": "P2_13", "share_of_atoms": 0.714, "formation_energy_eV_per_atom": -0.232, "structure_is_by_analogy": true}, {"formula": "RhZn3", "space_group": "I4/mmm", "share_of_atoms": 0.286, "formation_energy_eV_per_atom": -0.386, "structure_is_from": "Alexandria"}], "energy_above_that_mixture_meV_per_atom": 104}, "structure": {"cell": {"a": 7.727, "c": 7.534}, "sites": [["Rh", "2a", 0, 0, 0], ["Au", "2c", 0, 0.5, 0.25], ["Au", "8g", 0.1149, 0.2669, 0.6264], ["Zn", "8g", 0.0709, 0.161, 0.2929], ["Zn", "8g", 0.0905, 0.3162, 0.9701]], "relaxed_in": "r²SCAN", "before_relaxation": {"source": "a calculated one from the Alexandria database", "space_group": "I-4", "cell": {"a": 7.847, "c": 7.595}, "sites": [["Rh", "2a", 0, 0, 0], ["Au", "2c", 0, 0.5, 0.25], ["Au", "8g", 0.113, 0.2736, 0.6289], ["Zn", "8g", 0.0671, 0.1598, 0.297], ["Zn", "8g", 0.0948, 0.3128, 0.9743]]}}, "notes_on_the_results": {"notes": ["DFT reaches this structure both by itself and after a learned potential has taken the relaxation's first steps. No distortion of lower symmetry was looked for, except any that an order of spins or orbitals brings, so the crystal may be unstable against one.", "The AuZn in the mixture lies 10 meV per atom below a measured form, which is in space group Pm-3m (COD 1510322).", "No lower state came from starting with parallel or opposed spins."]}, "run_times": {"relaxation_and_ground_state": ["The learned potential PET-MAD, first guess at the structure, which DFT may not use (14 atoms): 8 s on 4 vCPUs (AMD EPYC).", "r²SCAN single point, 4 runs (14 atoms): from 23 s (45 k-points, spin-polarised) to 37 s (192 k-points, light settings) on 4 vCPUs (Intel Xeon), summing to 1.9 min.", "r²SCAN single point, 6 runs: from 17 s (14 atoms, 192 k-points, spin-polarised, light settings) to 2.1 min (28 atoms, 108 k-points, spin-polarised, light settings) on 16 vCPUs (Intel Xeon), summing to 4.2 min.", "r²SCAN relaxation (14 atoms, 192 k-points, 7 steps): 38 s on 16 vCPUs (Intel Xeon).", "r²SCAN relaxation (14 atoms, 4×4×4 k-mesh, 4 steps): 25 s on 4 vCPUs (Intel Xeon).", "r²SCAN single point with band energies (14 atoms, 192 k-points, bands at 125 k-points): 35 s on 16 vCPUs (Intel Xeon).", "r²SCAN single point with density of states (14 atoms, 108 k-points, 864-point k-mesh for the density of states): 13 s on 16 vCPUs (Intel Xeon).", "r²SCAN+SOC single point with density of states (14 atoms, 108 k-points, 864-point k-mesh for the density of states): 82 s on 16 vCPUs (Intel Xeon).", "Together these used 2.0 vCPU-hours."]}}